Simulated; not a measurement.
{"formula": "AgMg2InSe4", "space_group": "I-42m", "property": "quasiparticle band gap", "method": {"name": "G₀W₀ from r²SCAN with the DFT code's correction for the incomplete basis, without phonons or spin–orbit coupling, but for the values that name the coupling", "program": "The DFT code, with the basis correction from", "known_error": "In our tests on 29 compounds of Ag, G₀W₀ from r²SCAN with the basis correction and the self-energy's diagonal alone missed 16 measured band gaps by 0.2 eV on average (by 7% in the median) and by 0.4 at worst, and was too wide in 4 and too narrow in 12. It lay from 0.27 eV below to 0.70 eV above the 13 measured optical gaps, which excitons can lower, and differed from them by 9% in the median. Spin–orbit coupling was included in those tests."}, "notes": ["For the gap with spin–orbit coupling, each band edge is moved as the coupling moves it in r²SCAN.", "Excitons absorb light below this gap: by some tens of meV in a covalent semiconductor, by up to several tenths of an eV in an oxide, and by 1 to 4 eV where molecular ions or separate groups, such as NO₂⁻ or VO₄³⁻, hold them."], "structure": {"cell": {"a": 6.051, "c": 11.708}, "sites": [["Ag", "2a", 0, 0, 0], ["Mg", "4d", 0, 0.5, 0.25], ["In", "2b", 0, 0, 0.5], ["Se", "8i", 0.2457, 0.2457, 0.371]], "relaxed_in": "r²SCAN+rVV10", "starting_structure": "a calculated one from the Alexandria database"}, "values": {"band_gap_eV": 2.75, "gap_type": "direct", "valence_top_at": "Γ", "conduction_bottom_at": "Γ", "least_direct_gap_eV": 2.75, "numerical_error_eV": 0.26, "quasiparticle_weight_at_valence_top": 0.77, "quasiparticle_weight_at_conduction_bottom": 0.8, "gap_between_the_same_states_in_r²SCAN_eV": 1.74, "gap_between_the_same_states_with_bare_exchange_eV": 8.1, "band_gap_with_spin_orbit_eV": 2.67, "least_direct_gap_with_spin_orbit_eV": 2.67}, "ground_state": {"method": "r²SCAN+rVV10", "program": "dft", "energy_above_hull_meV_per_atom": 17, "band_gap_eV": 1.69, "magnetic_order": "none"}, "notes_on_the_results": {"notes": ["G₀W₀ starts from r²SCAN without rVV10, whose gap on this structure is 1.74 eV.", "On 32 k-points, with the screening and the empty bands cut off at 100 eV, G₀W₀'s gap is an unconverged 2.46 eV between the final edge states. Extrapolating the mesh, from 16 and 32 points, changes that by +0.06 eV. The DFT code's own correction for the incomplete basis, taken from two further runs on that finer mesh, one without it and one with it and with the program's own choice of bands and screening cutoff, changes it by +0.23 eV. The numerical error is about ±0.26 eV, mostly from the basis. The basis's share of that error isn't measured for this crystal, but is taken as 40% of the correction, and at least 0.25 eV.", "The compact d levels of Ag converge very slowly with the basis in GW, so where they form a band edge, the gap rests on the DFT code's correction for that basis, and may be off by a few tenths of an eV.", "As is usual, this G₀W₀ takes only the self-energy's diagonal, and linearises the quasiparticle equation. The weights Z are from the runs without the basis correction.", "The DFT code gives the quasiparticle levels and their correction for the basis, and our own scripts extrapolate them in k-points and interpolate them onto a denser mesh of k-points."]}, "run_times": {"this_property": ["G₀W₀@r²SCAN quasiparticle energies with their ground state, 2 runs (8 atoms, 545 bands, 100 eV screening cutoff): 30 s (16 k-points) and 52 s (32 k-points) on 4 vCPUs (AMD EPYC).", "r²SCAN+rVV10 single point with band energies (8 atoms, 75 k-points, bands at 6 k-points): 11 s on 4 vCPUs (AMD EPYC).", "G₀W₀@r²SCAN quasiparticle energies without the basis correction, with their ground state (8 atoms, 32 k-points, 545 bands, 100 eV screening cutoff): 92 s on 4 vCPUs (Intel Xeon).", "G₀W₀@r²SCAN quasiparticle energies with the basis correction, with their ground state (8 atoms, 32 k-points, 338 bands, 101 eV screening cutoff): 84 s on 4 vCPUs (Intel Xeon).", "r²SCAN single point, 2 runs (8 atoms): 8 s (75 k-points) and 13 s (200 k-points) on 4 vCPUs (AMD EPYC).", "r²SCAN single point with band energies, 2 runs (8 atoms, 75 k-points): 8 s (bands at 3 k-points) and 15 s (bands at 49 k-points) on 4 vCPUs (AMD EPYC).", "r²SCAN+SOC single point with band energies (8 atoms, 75 k-points, with a search for the band edges over many further k-points): 18 s on 16 vCPUs (AMD EPYC).", "Together these used 26 vCPU-minutes."]}}